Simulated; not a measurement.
{"formula": "HoCuPb", "space_group": "P6_3/mmc", "property": "electric field gradients and quadrupole couplings", "method": {"name": "r²SCAN", "program": "our DFT code", "known_error": "In our tests on 74 crystals, 83 quadrupole couplings of various elements lay typically 10% from the measured ones, and within 25% four times in five, though small ones can be far off."}, "notes": ["The gradients are for atoms at rest. Vzz is the tensor's principal value of largest size. A coupling is the size of eQVzz/h, for the isotope's tabulated quadrupole moment Q (Stone, IAEA, INDC(NDS)-0833, 2021).", "Spin–orbit coupling is left out, which can move the gradients at and beside Pb. In our tests it moved some heavy elements' by next to nothing, and Bi's in Bi₂Se₃ by over half.", "We haven't compared a gradient at Pb with measurement, so the known error doesn't cover it.", "In our tests on five metals of lanthanides with 4f in the core, each relaxed in both codes, our DFT code's and VASP's gradients at atoms other than the lanthanide and Pt differed by up to a quarter, and small ones and their asymmetries by more.", "Any hyperfine field from the 4f moments of Ho is left out.", "The remaining notes are on the crystal's structure and ground state.", "A real form can lie above another if it is made at high pressure or temperature. DFT can also misrank two forms, as r²SCAN puts rutile above anatase, and hcp Co above bcc.", "Ho is calculated as trivalent, with its 4f electrons held in the core, so their moment and levels are left out. Its PAW file is pslibrary's, regenerated with an added f projector that was set by agreement with VASP.", "The ground state's values with spin–orbit coupling are our DFT code's without it, plus the changes that VASP finds in r²SCAN, since our DFT code can't add it with our PAW files that hold 4f electrons in the core."], "caution": "Some of these results are doubtful; see the notes after them.", "values": {"sites": {"Ho": {"Vzz_1e21_V_per_m2": null}, "Cu": {"Vzz_1e21_V_per_m2": 2.85, "asymmetry": 0.0, "Vzz_axis": "along c", "isotope": "63Cu", "quadrupole_coupling_size_MHz": 15.1, "highest_NQR_line_MHz": 7.57}, "Pb": {"Vzz_1e21_V_per_m2": 7.33, "asymmetry": 0.0}}}, "structure": {"cell": {"a": 4.543, "c": 7.425}, "sites": [["Ho", "2a", 0, 0, 0], ["Cu", "2c", "1/3", "2/3", 0.25], ["Pb", "2d", "1/3", "2/3", 0.75]], "relaxed_in": "r²SCAN", "starting_structure": "a calculated one from the Materials Project"}, "ground_state": {"method": "r²SCAN", "program": "our DFT code", "energy_above_hull_meV_per_atom": 100, "magnetic_order_without_4f_moments": "none"}, "notes_on_the_results": {"notes": ["In 10²¹ V/m², Vzz comes out as −3.46 (asymmetry 0.00) at Ho. That isn't given as a value, since the 4f electrons are frozen as a round shell, which leaves out their own gradient.", "By Löwdin's projections, Cu's d orbitals hold 9.76 electrons, and dxy + dx²−y² − (dxz + dyz)/2 − dz² is −0.06, with z along the axis of Vzz. These counts move charge from anions to cations, so they compare only between sites with like neighbours, and to about 0.03 electron. A positive imbalance makes Vzz more positive, but uneven p orbitals, which aren't counted, often outweigh it.", "At Pb, a coarser mesh of k-points may change the gradient by up to a quarter, or by 0.04 × 10²¹ V/m² where it is small.", "The remaining notes are on the crystal's structure and ground state.", "The crystal lies 100 meV per atom above another structure of this formula, one built by analogy with a form of HoAuPb, in space group F-43m."]}, "run_times": {"this_property": ["Our DFT code, r²SCAN single point with electric field gradients, 2 runs (6 atoms): 33 s (1,764 k-points) and 53 s (3,564 k-points) on 4 vCPUs (AMD EPYC).", "Our DFT code, r²SCAN single point (6 atoms, 847 k-points): 15 s on 4 vCPUs (AMD EPYC).", "Together these used 6.7 vCPU-minutes."]}}